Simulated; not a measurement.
{"formula": "NiCo2RhO6", "space_group": "R3", "property": "band gap", "method": {"name": "HSE06, without phonons or spin–orbit coupling", "program": "dft", "known_error": "In our tests on 44 magnetic insulators of 3d metals, HSE06 missed the measured gap, mostly an edge of absorption, by 0.7 eV on average, and was usually too wide."}, "notes": ["The least direct gap is taken within one spin.", "HSE06's band edges were sought on its k-mesh, at points where the ground state's bands lie at or near their edges, and where its own levels pointed to a narrower gap. So a place that symmetry doesn't fix is usually taken from those bands, and is only rough.", "An atomic sphere holds only a third to three quarters of a 4d or 5d ion's spin.", "Coordinates of k are in the reciprocal axes of the conventional cell.", "The remaining notes are on the crystal's structure and ground state.", "r²SCAN+U can choose the wrong magnetic order, or give one to a crystal that really has none."], "caution": "Some of these results are doubtful; see the notes after them.", "values": {"band_gap_eV": 0.3, "gap_type": "indirect", "valence_top_at": "zone-boundary point k = (0.5, 0, 0.5)", "conduction_bottom_at": "near k = (0.29, 0.29, 0)", "least_direct_gap_eV": 0.37, "least_direct_gap_at": "zone-boundary point k = (0.5, 0, 0.5)", "sizes_of_the_largest_moments_within_atomic_spheres_μB": {"Co": 2.39, "Ni": 1.58, "Rh": 0.73}}, "structure": {"cell": {"a": 4.974, "c": 13.493}, "sites": [["Ni", "3a", 0, 0, 0], ["Co", "3a", 0, 0, 0.1976], ["Co", "3a", 0, 0, 0.7125], ["Rh", "3a", 0, 0, 0.5116], ["O", "9b", 0.0073, 0.3024, 0.1082], ["O", "9b", 0.0301, 0.6843, 0.2688]], "relaxed_in": "r²SCAN+U (U = 2.4 eV on Ni and 2.3 eV on Co)", "starting_structure": "a calculated one from the Alexandria database"}, "ground_state": {"method": "r²SCAN+U", "program": "dft", "energy_above_hull_meV_per_atom": 90, "band_gap_eV": 0.0, "magnetic_order": "ferrimagnetic"}, "notes_on_the_results": {"notes": ["Both edges belong to the majority spin.", "HSE06 can hold up moments and open a false gap in a compound of a 4d or 5d metal that is really a metal, as many ruthenates and molybdates are.", "The remaining notes are on the crystal's structure and ground state.", "The crystal comes out as a metal with its U, which suits insulators: a U favours moments, and an order of charges or orbitals that would open a gap can be missed.", "The ground state leaves out spin–orbit coupling, which is strong on Rh, and can change or remove the moments, and with them the order and any gap."]}, "run_times": {"this_property": ["HSE06 single point with band energies, 3 runs (10 atoms, 196 k-points, spin-polarised): from 94 s to 99 s (both of those: bands at 10 k-points) on 16 vCPUs (AMD EPYC), summing to 4.8 min.", "PBEsol+U single point, 4 runs (10 atoms, 3×3×3 k-mesh, spin-polarised): 6 to 10 s each on 4 vCPUs (AMD EPYC), summing to 31 s.", "PBEsol+U search for the lowest filling of the orbitals (10 atoms, 3×3×3 k-mesh, spin-polarised, light settings): 38 s on 4 vCPUs (AMD EPYC).", "Together these used 81 vCPU-minutes."]}}